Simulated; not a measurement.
{"formula": "ZrCu2Zn10", "space_group": "Fmmm", "property": "Bader charges", "method": {"name": "r²SCAN, with Bader's analysis of the density", "program": "our DFT code", "known_error": "In our tests on over 100 crystals, our DFT code's and VASP's mean charges of an element differed by 0.01 e in the median, and by about 0.3 e at most, in perchlorates, where our DFT code's match a calculation with all the electrons."}, "notes": ["Sites are numbered by element in the order of the structure's list, and are given only where an element's atoms differ by 0.05 e or more.", "A Bader charge is not an oxidation state: in a salt it's usually smaller, and in an alloy it also counts how the atoms share the space.", "Our own script averages the atoms' charges, and gives any maximum of the density on a bond between two like atoms of a non-metal or metalloid to those atoms.", "Electrons between the atoms, as in an electride, count as an atom's unless the density has a maximum there."], "structure": {"cell": {"a": 4.986, "b": 12.133, "c": 12.144}, "sites": [["Zr", "4a", 0, 0, 0], ["Cu", "8e", 0.25, 0.25, 0], ["Zn", "8d", 0.25, 0, 0.25], ["Zn", "16m", 0, 0.1087, 0.3951], ["Zn", "16m", 0, 0.1776, 0.1705]], "relaxed_in": "r²SCAN", "starting_structure": "a calculated one from the Alexandria database"}, "values": {"mean_charges_e": {"Zr": 1.49, "Cu": -0.29, "Zn": -0.09}, "charges_of_unlike_sites_e": {"Zn1": -0.16, "Zn2": -0.13, "Zn3": -0.02}, "mean_basin_volumes_Å3": {"Zr": 16.0, "Cu": 12.9, "Zn": 14.2}}, "ground_state": {"method": "r²SCAN", "program": "our DFT code", "energy_above_hull_meV_per_atom": 3, "magnetic_order": "none"}, "run_times": {"this_property": ["Our DFT code, r²SCAN single point with Bader charges (13 atoms, 500 k-points): 12 s on 16 vCPUs (AMD EPYC)."]}}